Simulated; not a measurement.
{"formula": "Hg2Co2SF6", "space_group": "Fd-3m", "property": "Bader charges", "method": {"name": "r²SCAN+U (U = 2.3 eV on Co), with Bader's analysis of the density", "program": "our DFT code", "known_error": "In our tests on over 100 crystals, our DFT code's and VASP's mean charges of an element differed by 0.01 e in the median, and by about 0.3 e at most, in perchlorates, where our DFT code's match a calculation with all the electrons."}, "notes": ["A Bader charge is not an oxidation state: in a salt it's usually smaller, and in an alloy it also counts how the atoms share the space.", "Our own script averages the atoms' charges, and gives any maximum of the density on a bond between two like atoms of a non-metal or metalloid to those atoms.", "The values leave out spin–orbit coupling.", "The remaining notes are on the crystal's structure and ground state.", "In our tests on five chlorides and bromides, the gap in r²SCAN with a U was up to 1.5 eV too narrow. We have tested no fluoride, whose gap may be several eV too narrow.", "r²SCAN+U can choose the wrong magnetic order, or give one to a crystal that really has none."], "structure": {"origin_choice": 2, "cell": {"a": 10.819}, "sites": [["Hg", "16c", 0, 0, 0], ["Co", "16d", 0.5, 0.5, 0.5], ["S", "8a", 0.125, 0.125, 0.125], ["F", "48f", 0.4279, 0.125, 0.125]], "relaxed_in": "r²SCAN+U (U = 2.3 eV on Co)", "starting_structure": "a guess, made by putting other elements into another crystal's structure, and relaxing or resizing it with learned potentials"}, "values": {"mean_charges_e": {"Hg": 0.97, "Co": 1.56, "S": -0.35, "F": -0.79}, "mean_basin_volumes_Å3": {"Hg": 19.2, "Co": 9.5, "S": 19.8, "F": 13.5}}, "ground_state": {"method": "r²SCAN+U", "program": "our DFT code", "energy_above_hull_meV_per_atom": 0, "magnetic_order": "antiferromagnetic"}, "run_times": {"this_property": ["Our DFT code, r²SCAN+U single point with Bader charges (22 atoms, 5×5×5 k-mesh, spin-polarised): 74 s on 16 vCPUs (Intel Xeon)."]}}